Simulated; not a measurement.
{"formula": "TiGeO4", "space_group": "Cmmm", "property": "elastic stiffness", "method": {"name": "r²SCAN, from the stresses under strains of about 1% with the atoms relaxed, at 0 K", "program": "dft", "known_error": "In our tests of r²SCAN on semiconductors and insulators without moments, the bulk modulus was typically 6% from the measured one (167 crystals), and the shear modulus 4%, mostly too high (57)."}, "notes": ["The constants are the independent ones, in Voigt's notation, with x along a and y in the plane of a and b.", "The first three moduli are a polycrystal's, as Hill's means of Reuss's and Voigt's bounds, and they give the sound speeds and the Debye temperature. The hydrostatic bulk modulus is a single crystal's, in the limit of zero pressure. The minimum conductivity is Cahill's estimate of what vibrations alone would carry in the same solid fully disordered, at high temperature, and isn't the crystal's.", "An elastically stable crystal can still have unstable vibrations.", "The remaining notes are on the crystal's structure and ground state.", "The gap in r²SCAN is typically 20 to 30% too narrow, by our tests."], "structure": {"cell": {"a": 6.384, "b": 6.42, "c": 2.894}, "sites": [["Ti", "2a", 0, 0, 0], ["Ge", "2c", 0.5, 0, 0.5], ["O", "4h", 0.2002, 0, 0.5], ["O", "4i", 0, 0.3098, 0]], "relaxed_in": "r²SCAN", "starting_structure": "a calculated one, made by putting other elements into a structure from the Materials Project or the Crystallography Open Database and relaxing it with the learned potential PET-OMat"}, "values": {"bulk_modulus_GPa": 241, "shear_modulus_GPa": 134, "young_modulus_GPa": 338, "poisson_ratio": 0.27, "elastically_stable": true, "elastic_constants_GPa": {"C11": 486, "C12": 1.9, "C13": 199, "C22": 523, "C23": 128, "C33": 546, "C44": 122, "C55": 166, "C66": 55.9}, "density_g_per_cm3": 5.17, "hydrostatic_bulk_modulus_GPa": 236, "bulk_modulus_bounds_GPa": [236, 246], "shear_modulus_bounds_GPa": [117, 151], "universal_anisotropy_index": 1.5, "bulk_over_shear_modulus": 1.8, "young_moduli_along_x_y_z_GPa": [409, 489, 434], "linear_compressibilities_along_x_y_z_per_TPa": [1.72, 1.71, 0.8], "longitudinal_sound_speed_km_per_s": 9.01, "transverse_sound_speed_km_per_s": 5.09, "mean_sound_speed_km_per_s": 5.66, "debye_temperature_K": 785, "minimum_lattice_thermal_conductivity_W_per_m_K": 2.3}, "ground_state": {"method": "r²SCAN", "program": "dft", "energy_above_hull_meV_per_atom": 15, "magnetic_order": "none"}, "run_times": {"this_property": ["r²SCAN relaxation in a fixed cell for the elastic constants, 7 runs (6 atoms, 300 k-points): from 6 s (3 steps) to 16 s (4 steps) on 4 vCPUs, summing to 70 s."]}}